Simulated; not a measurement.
{"formula": "Ga2Te5", "space_group": "Cmc2_1", "property": "Seebeck coefficient against doping and temperature", "of": {"carriers": "holes"}, "method": {"name": "Boltzmann equation at a constant relaxation time, on r²SCAN's bands with spin–orbit coupling and without rVV10", "program": "The DFT code and BoltzTraP2 26.3.1", "known_error": "In our tests on 18 doped crystals with gaps under 1 eV in r²SCAN, it missed 76 measured coefficients by 24 μV/K in the median, and nine in ten by under 100. Our checks add no k-points between the lines that a note describes, so a value can occasionally be off by several times what they show, above all where many bands cross near an edge, as in a supercell."}, "notes": ["Each mass is that of one parabolic band with as many holes and the same conductivity or Seebeck coefficient. Those are of the holes alone, and count the undoped crystal's own among them.", "The values without an axis are for grains of all orientations side by side.", "While one sign of carrier conducts, the coefficient depends on how the relaxation time changes with energy, and not on its length. The second set of values has scattering in proportion to the density of states, which in doped crystals missed measurements by more, nearly always falling short, and sometimes had the wrong sign.", "The highest power factor is sought among the dopings of 10¹⁷ to 10²¹ per cm³ that give the coefficient the carriers' own sign, and leave the Fermi level within 0.5 eV of the gap.", "Doping only moves the Fermi level in the static crystal's bands, which is crude at 10²¹ per cm³. Phonon drag and polarons are left out, and whether the crystal can be so doped or so heated isn't calculated.", "The remaining notes are on the crystal's structure and ground state.", "Without spin–orbit coupling, a narrow gap in r²SCAN+rVV10 of a compound of Sb, Te, Hg or Tl can be too wide as well as too narrow."], "caution": "Some of these results are doubtful; see the notes after them.", "values": {"net_doping_per_cm3": [1e+18, 1e+19, 1e+20, 1e+21], "seebeck_coefficient_microvolt_per_K": {"300 K": [554, 367, 214, 59], "600 K": [676, 480, 287, 100], "900 K": [148, 496, 323, 129]}, "seebeck_coefficient_with_scattering_by_density_of_states_microvolt_per_K": {"300 K": [388, 198, 64, 54], "600 K": [551, 358, 183, 83], "900 K": [-26, 410, 255, 107]}, "seebeck_coefficient_by_axis_microvolt_per_K": {"a": {"300 K": [555, 368, 214, 56], "600 K": [673, 479, 285, 99], "900 K": [38, 487, 322, 130]}, "b": {"300 K": [504, 316, 176, 53], "600 K": [649, 453, 264, 91], "900 K": [374, 493, 308, 121]}, "c": {"300 K": [599, 408, 237, 67], "600 K": [695, 498, 301, 108], "900 K": [369, 517, 331, 131]}}, "conductivity_over_relaxation_time_1e18_per_ohm_m_s": {"300 K": [0.043, 0.43, 4.0, 30], "600 K": [0.034, 0.33, 3.3, 26], "900 K": [0.077, 0.29, 2.8, 23]}, "conductivity_over_relaxation_time_by_axis_1e18_per_ohm_m_s": {"a": {"300 K": [0.076, 0.75, 7.1, 53], "600 K": [0.059, 0.59, 5.7, 46], "900 K": [0.15, 0.51, 4.8, 41]}, "b": {"300 K": [0.026, 0.25, 1.9, 11], "600 K": [0.015, 0.14, 1.4, 9.6], "900 K": [0.023, 0.11, 1.1, 8.4]}, "c": {"300 K": [0.028, 0.28, 3.0, 27], "600 K": [0.027, 0.27, 2.7, 24], "900 K": [0.053, 0.25, 2.4, 22]}}, "undoped_seebeck_coefficient_microvolt_per_K": {"600 K": -173, "900 K": -118}, "undoped_seebeck_coefficient_with_scattering_by_density_of_states_microvolt_per_K": {"600 K": -261, "900 K": -254}, "undoped_seebeck_coefficient_by_axis_microvolt_per_K": {"a": {"600 K": -314, "900 K": -221}, "b": {"600 K": 233, "900 K": 159}, "c": {"600 K": null, "900 K": 138}}, "undoped_conductivity_over_relaxation_time_1e18_per_ohm_m_s": {"600 K": 0.0026, "900 K": 0.077}, "undoped_conductivity_over_relaxation_time_by_axis_1e18_per_ohm_m_s": {"a": {"600 K": 0.0055, "900 K": 0.17}, "b": {"600 K": 0.00072, "900 K": 0.02}, "c": {"600 K": 0.0015, "900 K": 0.045}}, "undoped_carriers_of_each_sign_per_cm3": {"600 K": 3e+16, "900 K": 1.1e+18}, "fermi_level_below_the_valence_band_top_eV": {"300 K": [-0.08, -0.02, 0.06, 0.17], "600 K": [-0.25, -0.13, -0.01, 0.16], "900 K": [-0.41, -0.27, -0.08, 0.14]}, "conductivity_mass_in_electron_masses": {"300 K": [0.65, 0.66, 0.71, 0.94], "600 K": [0.84, 0.84, 0.87, 1.1], "900 K": [1.0, 1.0, 1.0, 1.2]}, "seebeck_mass_in_electron_masses": {"300 K": [1.6, 1.7, 2.3, 2.0], "600 K": [2.1, 2.1, 2.1, 1.8], "900 K": [1.9, 1.9, 1.9, 1.7]}, "highest_power_factor_over_relaxation_time_1e10_W_per_m_K2_s": {"300 K": 22, "600 K": 37, "900 K": 45}, "doping_at_that_power_factor_per_cm3": {"300 K": 3e+20, "600 K": 4e+20, "900 K": 5e+20}, "seebeck_coefficient_at_that_power_factor_microvolt_per_K": {"300 K": 148, "600 K": 177, "900 K": 183}, "gap_of_these_bands_eV": 0.86}, "structure": {"cell": {"a": 4.163, "b": 16.073, "c": 13.551}, "sites": [["Ga", "4a", 0, 0.0042, 0], ["Ga", "4a", 0, 0.3868, 0.343], ["Te", "4a", 0, 0.014, 0.802], ["Te", "4a", 0, 0.1442, 0.5707], ["Te", "4a", 0, 0.239, 0.2692], ["Te", "4a", 0, 0.3083, 0.9193], ["Te", "4a", 0, 0.3969, 0.5416]], "relaxed_in": "r²SCAN+rVV10", "starting_structure": "a guess, made by putting other elements into another crystal's structure, and relaxing or resizing it with learned potentials"}, "ground_state": {"method": "r²SCAN+rVV10", "program": "dft", "energy_above_hull_meV_per_atom": 8, "magnetic_order": "none"}, "notes_on_the_results": {"notes": ["The undoped crystal's own electrons and holes change the coefficient by 10 μV/K or more up to 10¹⁹ per cm³ at 900 K, and the second set's often at heavier doping and lower temperature too. Those values hang on the gap, and on giving electrons and holes the same relaxation time. r²SCAN usually makes a gap too narrow.", "The bands have a gap of 0.86 eV, against a gap of 0.96 eV without spin–orbit coupling.", "The sums count the calculated bands' states within 1.2 eV of the band edges, with BoltzTraP2's limit on the Fermi function's argument (fd._FD_XMAX) set to 60. For the second set, our script finds the mean squared velocity at each energy in bins of 0.005 meV, on up to eight randomly shifted k-meshes.", "BoltzTraP2 interpolated the bands from 1,460 k-points that symmetry leaves distinct, and misses further points near the edges by about 2 meV. The crystal's lattice planes lie up to 13.6 Å apart, so each k-point near a band edge was put on a line of 16 across the zone, at right angles to those planes. As a check, the sums were repeated with lines of half as many, and with a Fourier series that is smoother from one line to the next, each time with other random shifts. That changes the given tables of Seebeck coefficients and conductivities by 5% or less, with a coefficient's size taken as at least 86 μV/K and at most 500. Any that it changes by over 5%, or doesn't give, is null, as is an axis's coefficient wherever its conductivity is. So is any mass or power factor that rests on one, or itself changes by over 10%, or whose best doping isn't settled.", "The undoped values hang on the gap, and the coefficient above all on the assumption that electrons and holes have the same relaxation time. At 600 K they hold only for a perfect crystal, since a real one's defects can outnumber so few carriers. At 300 K so few carriers cross the gap that they aren't given.", "The remaining notes are on the crystal's structure and ground state.", "The crystal lies 8 meV per atom above another structure of this formula, one from the Materials Project in space group I4/m."]}, "run_times": {"this_property": ["r²SCAN single point, 2 runs (14 atoms): 18 s (24 k-points) and 36 s (96 k-points) on 4 vCPUs (AMD EPYC).", "r²SCAN single point with band energies, 2 runs (14 atoms, 24 k-points): 16 s (bands at 34 k-points) and 19 s (bands at 52 k-points) on 16 vCPUs (AMD EPYC).", "r²SCAN+SOC single point with band energies, 5 runs (14 atoms, 24 k-points): from 35 s (bands at 28 k-points) to 1.9 min (bands at 117 k-points) on 16 vCPUs, summing to 7.3 min.", "r²SCAN+SOC single point with band energies, 6 runs (14 atoms, 24 k-points): from 3.0 min (bands at 162 k-points) to 5.2 min (bands at 163 k-points) on 16 vCPUs (Intel Xeon), summing to 21 min.", "BoltzTraP2, band interpolation and Boltzmann transport, 3 runs (14 atoms, 28 bands): from 45 s (1,460 irreducible k-points) to 50 s (856 irreducible k-points) on 4 vCPUs (AMD EPYC), summing to 2.4 min.", "Together these used 7.9 vCPU-hours."]}}